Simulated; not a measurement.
{"formula": "ErCrB4", "space_group": "Pbam", "property": "magnetic ground state among collinear orders", "method": {"name": "r²SCAN", "program": "our DFT code", "known_error": "On metals of V to Ni other than oxides and halides in our tests, it told rightly whether a magnet has a net moment or is an antiferromagnet in 82 of 96, made strong magnets' net moments 14% too large on average, and gave moments to 13 of 22 that have no magnetic order. Its competing phases and elements may have used one too. Put on one zero, their energies agreed within 0.13 meV per atom in nine of ten, but about one magnetic run in fifty ended in another state."}, "notes": ["The moments are spins alone, and a site's is that within a sphere whose radius is about 0.4 of its atom's shortest bond.", "Er is calculated as trivalent, with its 4f electrons held in the core, so their moment and levels are left out. Its PAW file is pslibrary's, regenerated with an added f projector that was set by agreement with VASP.", "r²SCAN can give a metal moments that are too large, or that the real one lacks, and can choose the wrong order."], "caution": "Some of these results are doubtful; see the notes after them.", "values": {"magnetic_order_without_4f_moments": "antiferromagnetic", "kind_of_order_is_decided_in_this_method": true, "net_moment_without_4f_moments_μB_per_formula_unit": 0.0, "site_moments_without_4f_moments_μB": {"Cr": [1.59, -1.59]}, "list_of_orders": [{"order": "the ground state's order (spins opposed in all of the Cr–Cr pairs at 2.38 Å, none at 3.40 Å, all at 4.80 Å and all at 4.84 Å)", "energy_meV_per_magnetic_atom": -202}, {"order": "spins opposed in all of the Cr–Cr pairs at 2.38 Å, none at 3.40 Å, all at 4.80 Å and none at 4.84 Å", "energy_meV_per_magnetic_atom": -152}, {"order": "spins opposed in all of the Cr–Cr pairs at 2.38 Å, none at 3.40 Å, none at 4.80 Å and half at 4.84 Å", "energy_meV_per_magnetic_atom": -148}, {"order": "spins opposed in half of the Cr–Cr pairs at 2.38 Å, none at 3.40 Å, half at 4.80 Å and half at 4.84 Å (0.4 to 1.5 μB on Cr)", "energy_meV_per_magnetic_atom": -93}, {"order": "parallel spins (0.7 μB on Cr)", "energy_meV_per_magnetic_atom": 0}]}, "structure": {"cell": {"a": 5.907, "b": 11.42, "c": 3.426}, "sites": [["Er", "4g", 0.1244, 0.1511, 0], ["Cr", "4g", 0.1267, 0.4171, 0], ["B", "4h", 0.0249, 0.6917, 0.5], ["B", "4h", 0.1136, 0.5469, 0.5], ["B", "4h", 0.1367, 0.9679, 0.5], ["B", "4h", 0.2166, 0.8151, 0.5]], "relaxed_in": "r²SCAN", "starting_structure": "a calculated one from the Materials Project"}, "ground_state": {"method": "r²SCAN", "program": "our DFT code", "energy_above_hull_meV_per_atom": 0}, "notes_on_the_results": {"notes": ["By their coarse meshes of k-points, the list's energies can be several meV off.", "Spins are opposed in all of the Cr–Cr pairs at 2.41 Å and in none at 3.43 Å. The spins form alternating (010) layers, 1.9 to 3.8 Å apart.", "This is the lowest state found from 20 collinear starts. The list's distances and energies, per Cr, are from rougher runs with fewer k-points, on the structure relaxed from parallel spins. With the two compared states relaxed and with the full k-points, this state lies 210 meV per Cr below parallel spins. The list leaves out further states, from −47 up."]}}